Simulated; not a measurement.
{"formula": "Mg2Rh3Al", "space_group": "Cmmm", "property": "relaxed structure and formation energy", "method": {"name": "r²SCAN", "program": "dft", "known_error": "On alloys and other crystals with few anions or none in our tests, it missed measured formation enthalpies by 0.05 eV per atom and volumes by 1.5% on average. Its competing phases and elements may have used any of our builds. Put on one zero, their energies agreed within 0.13 meV per atom in nine of ten, but about one magnetic run in fifty ended in another state."}, "notes": ["A learned potential took the relaxation's first steps, and DFT finished it. No distortion of lower symmetry was looked for, except any that an order of spins or orbitals brings, so the crystal may be unstable against one.", "The hull is built from a list of measured and predicted phases of these elements, in the same method. Most of those were relaxed by a learned potential and then loosely by DFT, which in a few left the potential's cell as it was.", "In our tests the cohesive energies of 22 transition metals missed by 0.4 eV per atom on average, and a compound carries its elements' errors in proportion.", "The states at the Fermi level are averaged over about 0.1 eV.", "A label such as Rh1 counts that element's sites, in the structure's order.", "The formation energy is relative to hcp Mg, fcc Rh and fcc Al.", "Our list of phases has no other structure of this formula, so none was compared."], "values": {"formation_energy_eV_per_atom": -0.749, "energy_above_hull_meV_per_atom": 2, "cohesive_energy_eV_per_atom": 4.64, "band_gap_eV": 0.0, "states_at_fermi_level_per_eV_per_atom": 0.35, "unenhanced_sommerfeld_coefficient_mJ_per_K2_per_mol_of_atoms": 0.83, "density_g_per_cm3": 7.52, "volume_Å3_per_atom": 14.14, "magnetic_order": "none", "dimensions_of_bonding": 3, "is_polar": false, "nearest_neighbours_Å": {"Rh–Al": 2.56, "Mg–Rh": 2.64}, "neighbours": {"Mg": "8 Rh (4 at 2.64, 2 at 2.66 and 2 at 2.70 Å), 4 Mg (2 at 3.02 and 2 at 3.04 Å) and 2 Al at 3.07 Å", "Rh1": "4 Al at 2.64 Å, 4 Mg at 2.66 Å and 6 Rh (4 at 2.98 and 2 at 3.04 Å)", "Rh2": "2 Al at 2.56 Å, 6 Mg (4 at 2.64 and 2 at 2.70 Å) and 4 Rh (2 at 2.98 and 2 at 3.04 Å)", "Al": "8 Rh (4 at 2.56 and 4 at 2.64 Å), 2 Al at 3.04 Å and 4 Mg at 3.07 Å"}, "lowest_mixture_of_other_formulas": [{"formula": "Mg5Rh6Al", "space_group": "Immm", "share_of_atoms": 0.5, "formation_energy_eV_per_atom": -0.611, "structure_is_from": "Alexandria"}, {"formula": "MgRh2Al", "space_group": "Fm-3m", "share_of_atoms": 0.5, "formation_energy_eV_per_atom": -0.892, "structure_is_from": "the Materials Project"}], "energy_above_that_mixture_meV_per_atom": 2}, "structure": {"cell": {"a": 4.321, "b": 12.931, "c": 3.037}, "sites": [["Mg", "4i", 0, 0.3314, 0], ["Rh", "2c", 0.5, 0, 0.5], ["Rh", "4j", 0, 0.1589, 0.5], ["Al", "2a", 0, 0, 0]], "relaxed_in": "r²SCAN", "before_relaxation": {"source": "a calculated one from the Alexandria database", "space_group": "Cmmm", "cell": {"a": 4.36, "b": 13.03, "c": 3.07}, "sites": [["Mg", "4i", 0, 0.3311, 0], ["Rh", "2c", 0.5, 0, 0.5], ["Rh", "4j", 0, 0.1584, 0.5], ["Al", "2a", 0, 0, 0]]}}, "notes_on_the_results": {"notes": ["The relaxed crystal is itself among the listed phases, one from Alexandria.", "No lower state came from starting with parallel spins."]}, "run_times": {"relaxation_and_ground_state": ["The learned potential PET-MAD, first guess at the structure, which DFT may not use (6 atoms): 15 s on 4 vCPUs (Intel Xeon).", "r²SCAN single point, 5 runs (6 atoms): from 9 s (384 k-points, light settings) to 17 s (1,080 k-points) on 4 vCPUs (AMD EPYC), summing to 62 s.", "r²SCAN relaxation (6 atoms, 432 k-points, 4 steps): 15 s on 4 vCPUs (AMD EPYC).", "r²SCAN single point with band energies (6 atoms, 486 k-points, bands at 406 k-points): 10 s on 16 vCPUs (AMD EPYC).", "Together these used 8.8 vCPU-minutes."]}}